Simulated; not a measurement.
{"formula": "MgMoO4", "space_group": "P2/c", "property": "electronic permittivity and Born charges", "method": {"name": "HSE06 perturbation theory, with the ions held, on the structure from r²SCAN", "program": "dft", "known_error": "In our tests of HSE06 on 19 crystals without moments, the electronic permittivity was typically 2% from the measured one, and at worst 35% too low."}, "notes": ["The indices and the reflectance, at normal incidence, hold well below the gap and above the vibrations, and the polarisability is by Clausius and Mossotti's relation. A single permittivity is a mean over directions, and the single index and the reflectance follow from the mean electronic permittivity. The principal indices are listed lowest first, and the birefringence is their spread.", "Tensors have x along a and y in the plane of a and b, and a Born tensor is that of the atom at its site's listed position, with a row for each direction of the field. An element's sites are numbered in the structure's order.", "The structure's stability wasn't tested in HSE06.", "The remaining notes are on the crystal's structure and ground state.", "A crystal with this formula and space group has been made, but this one began from another, predicted structure, and needn't have the same arrangement of atoms.", "The gap in r²SCAN is typically 20 to 30% too narrow, by our tests."], "caution": "The crystal's structure or ground state is in some doubt; see the notes after the results.", "structure": {"cell": {"a": 5.361, "b": 5.38, "c": 5.659, "beta": 116.25}, "sites": [["Mg", "2e", 0, 0.1309, 0.25], ["Mo", "2f", 0.5, 0.6436, 0.25], ["O", "4g", 0.2179, 0.1406, 0.662], ["O", "4g", 0.3149, 0.3844, 0.3526]], "relaxed_in": "r²SCAN", "starting_structure": "a calculated one from the Alexandria database"}, "values": {"electronic_permittivity": 4.02, "refractive_index": 2.01, "principal_refractive_indices": [1.894, 1.956, 2.158], "birefringence": 0.264, "reflectance_below_the_gap": 0.112, "electronic_polarisability_Å3_per_formula_unit": 8.77, "electronic_permittivity_tensor": [[3.83, 0, -0.45], [0, 3.83, 0], [-0.45, 0, 4.41]], "born_charges_e": [{"site": "Mg", "mean": 2.68, "tensor": [[2.89, 0, 0.68], [0, 2.9, 0], [0.42, 0, 2.25]]}, {"site": "Mo", "mean": 5.73, "tensor": [[5.34, 0, -1.28], [0, 5.28, 0], [-1.57, 0, 6.57]]}, {"site": "O1", "mean": -2.0, "tensor": [[-2.33, -1.28, -0.48], [-1.48, -2.33, -0.59], [-0.43, -0.47, -1.32]]}, {"site": "O2", "mean": -2.21, "tensor": [[-1.79, -1.11, 0.78], [-0.88, -1.76, 0.47], [1.01, 1.11, -3.09]]}]}, "measured": ["Measured on MgMoO4 (C2/m): refractive index 1.82 (powder, at 589 nm, least principal value, grain immersion in white light).", "Measured on MgMoO4 (C2/m): refractive index 1.84 (powder, at 589 nm, greatest principal value, grain immersion in white light)."], "ground_state": {"method": "r²SCAN", "program": "dft", "energy_above_hull_meV_per_atom": 62, "magnetic_order": "none"}, "notes_on_the_results": {"notes": ["The remaining notes are on the crystal's structure and ground state.", "The crystal lies 62 meV per atom above another structure of this formula, a measured one (COD 2300504) in space group C2/m."]}, "run_times": {"this_property": ["HSE06 single point (12 atoms, 36 k-points): 9 s on 16 vCPUs (Intel Xeon).", "HSE06 DFPT permittivity and Born charges with their ground state (12 atoms, 36 k-points, further k-points of its own for the field's response): 60 s on 16 vCPUs (Intel Xeon).", "Together these used 18 vCPU-minutes."]}}